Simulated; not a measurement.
{"material": "amorphous SiO₂/largely crystalline HfO₂ with an oxide layer of 50% Sc and 50% Sr", "family": "dipole layers between amorphous silica and largely crystalline hafnia", "design": {"dopant": "Sr", "codopant": "Sc", "share": 50}, "added_cations_1e14_per_cm2": {"Sc": 3.63, "Sr": 3.63}, "method": "Learned potentials made this structure. NEP89 quenched the two films, and PET-MAD relaxed them, and then, with every mass set to 25 u, melted the middle of the stack at 5000 K, held it at 3200 K for 4.5 ps, cooled it to 1400 K in 9 ps and then to 100 K, and relaxed it. r²SCAN at 500 eV (PAW, Γ point, dipole correction) then relaxed it for up to 12 steps, towards 0.12 eV/Å. Atoms tagged 0 stayed where the potentials put them, and those tagged 2 moved as one body. The undoped stacks' and crystalline oxides' values were calculated beforehand in the DFT code, with the same PAW files. A threshold shift is the vacuum step of a blank, which is the same stack with a layer of HfO₂, less this stack's.", "check_against_measurements": "This method missed its check: for six elements, differences between mean shifts were 0.32 V off, where 0.25 was allowed and predicting no change gives 0.44. That supports a large change's direction, and not its size. The other quantities are unchecked. Measured with Sc alone, in other stacks: −0.05 V for a whole film of its oxide, with fixed charge taken out (Adachi et al., ECS Transactions 11(4), 157, 2007). Measured with Sr alone, in other stacks: the most negative of five caps of unknown dose (Kirsch et al., Applied Physics Letters, 2008), whose shifts were 0.25 to 0.6 V in size (Sivasubramani et al., VLSI Symposium 2007).", "limits": "There is no silicon channel, gate metal or fixed charge, and the layer was put at the interface by hand. The potentials have no explicit long-range electrostatics. PET-MAD's energies favour large dipoles more than r²SCAN's do, so it probably exaggerates differences between layers. The slab's free faces can set its gap. The melt's height is fixed by an assumed volume for each oxide, which the added thickness mostly repeats.", "note": "This is one small glass. Its step scatters from glass to glass by 0.6 to 1.2 V, depending on the layer, so only the mean of many is a prediction. A state's shares are as the DFT code divides it among the atoms, and another division would give other shares.", "zero_of_the_shifts": "The blank only adds HfO₂ to HfO₂, which should shift nothing, yet its vacuum step lies 0.26 ± 0.05 V from that of the stack with no layer, for an unknown cause. So the zero of these shifts is unsure by about that much, and those from the blank were mostly more negative than the measured ones.", "threshold_shift_of_all_cells_V": {"mean": -0.715, "standard_error": 0.079, "cells": 128, "mean_from_the_stack_with_no_layer": -0.45}, "r2SCAN": {"vacuum_step_hafnia_less_silica_eV": -0.434, "slab_gap_eV": 4.332, "highest_filled_state_shares": {"O": 0.94, "Si": 0.0, "Hf": 0.05, "Sr": 0.0, "Sc": 0.01}, "lowest_empty_state_shares": {"O": 0.45, "Si": 0.01, "Hf": 0.51, "Sr": 0.01, "Sc": 0.02}, "threshold_shift_V": -0.994, "largest_force_left_eV_per_angstrom": 0.037, "dopants": {"Sc": {"effective_coordination_number": 4.34, "oxygen_bond_angstrom": 2.024, "share_of_its_oxygens_on_Si": 0.58, "share_of_its_oxygens_on_Hf": 0.47}, "Sr": {"effective_coordination_number": 5.59, "oxygen_bond_angstrom": 2.543, "share_of_its_oxygens_on_Si": 0.62, "share_of_its_oxygens_on_Hf": 0.52}}, "Si_O_Si_bridges": 41, "oxygens_on_one_Si": 15, "O_O_bonds": 0}, "structure_from_the_learned_potentials": {"cell_angstrom": [10.5, 10.5, 29.0], "elements": "O Si Si Si O O O Si O O O Si Si O Si O Si Si Si O Si O O Si O O O Si Si O O O O O Si O O Si O O Si O O O O Si O O Si O O O O Si O Si O O O Si Si O O Si O O O O O O O O O O O O O O O Hf O O O Hf O O O Hf O O Hf O Hf O O O O Hf O O O Hf O O Hf O O Hf Hf Hf O O O Hf O Hf O O O O O Hf Hf Hf Hf O O O Hf Hf O O Hf O O O Hf Hf Hf O Hf O O O O O Sr O O O Sc O Sr Sr O Sc O O Sc Sr O Sc", "tags": "001111000001101110010001101001100011101001111100110101001111100011011110122121111112121212212111211222211221211221212212121221111222122211212221111111111111111111", "positions_angstrom": [[3.377, 3.662, 5.956], [4.443, 4.417, 6.94], [7.381, 6.845, 8.974], [2.124, 1.01, 14.171], [3.648, 0.529, 14.399], [2.856, 7.375, 14.873], [4.053, 10.207, 8.404], [3.452, 9.07, 7.402], [10.32, 10.194, 5.769], [0.429, 7.787, 7.053], [9.6, 4.135, 7.267], [0.732, 0.829, 11.612], [4.996, 0.067, 9.685], [0.727, 4.237, 5.312], [6.466, 3.737, 12.275], [2.529, 3.685, 11.269], [0.628, 8.115, 11.455], [1.226, 7.245, 8.401], [0.24, 4.218, 8.386], [0.692, 6.056, 14.376], [5.361, 7.169, 6.884], [0.87, 9.965, 8.224], [9.397, 2.346, 5.278], [7.775, 9.777, 9.846], [0.906, 1.341, 10.008], [4.699, 8.564, 6.497], [7.548, 3.547, 11.055], [9.644, 3.925, 5.68], [10.428, 0.563, 8.899], [0.887, 9.716, 11.546], [9.144, 0.077, 9.649], [4.219, 6.012, 6.817], [7.773, 5.666, 7.912], [6.551, 6.678, 5.892], [2.082, 6.518, 13.692], [5.034, 4.273, 11.688], [9.879, 3.978, 9.74], [0.819, 9.331, 6.724], [6.335, 2.35, 13.083], [2.749, 7.837, 8.239], [1.814, 3.294, 6.159], [8.093, 8.283, 9.247], [3.97, 2.782, 13.479], [1.756, 2.399, 15.022], [5.712, 10.482, 13.276], [3.094, 6.875, 16.42], [6.019, 4.172, 6.547], [0.948, 5.666, 8.497], [5.054, 1.431, 13.825], [4.455, 1.492, 10.166], [9.992, 1.498, 7.646], [8.567, 6.784, 14.624], [1.41, 1.772, 5.748], [3.611, 3.979, 12.419], [2.364, 9.515, 6.273], [7.235, 5.285, 6.402], [4.986, 9.48, 10.917], [2.987, 5.171, 13.388], [0.702, 7.709, 9.881], [8.72, 4.62, 10.726], [6.086, 9.398, 12.145], [4.112, 3.984, 8.464], [5.928, 7.349, 8.412], [10.37, 1.303, 6.064], [6.483, 7.947, 12.684], [9.427, 5.138, 12.052], [1.483, 3.366, 7.756], [6.536, 0.006, 9.106], [1.965, 1.297, 12.559], [6.929, 5.007, 13.236], [1.8, 7.361, 12.336], [8.346, 4.826, 5.286], [10.207, 0.902, 17.946], [3.398, 5.284, 21.904], [10.397, 0.033, 21.901], [7.324, 1.524, 17.781], [6.897, 7.812, 21.714], [9.842, 4.19, 19.232], [3.374, 8.062, 17.487], [3.346, 8.125, 19.598], [4.969, 6.56, 19.81], [1.642, 1.207, 20.087], [1.61, 9.107, 19.464], [10.398, 3.81, 23.29], [10.287, 6.683, 18.228], [8.646, 2.517, 23.661], [8.558, 3.404, 14.851], [1.647, 1.147, 22.183], [6.912, 4.246, 19.137], [5.146, 7.769, 23.669], [3.398, 3.809, 23.286], [1.761, 3.755, 20.091], [5.149, 1.146, 22.184], [3.921, 4.017, 18.461], [1.733, 6.554, 19.991], [1.182, 3.089, 17.771], [3.396, 2.558, 21.7], [10.179, 6.826, 16.004], [5.089, 1.612, 19.973], [1.651, 4.957, 23.72], [3.397, 0.031, 21.898], [8.647, 6.402, 22.201], [1.647, 2.516, 23.654], [9.051, 5.296, 16.648], [1.207, 4.995, 18.681], [8.648, 10.213, 23.717], [10.398, 5.286, 21.908], [6.912, 2.3, 19.544], [10.396, 9.066, 23.296], [8.64, 10.16, 17.361], [1.777, 5.985, 16.848], [5.147, 2.515, 23.656], [10.39, 2.562, 21.702], [7.595, 5.036, 15.178], [5.148, 4.956, 23.719], [10.452, 8.113, 19.676], [10.388, 7.813, 21.715], [8.645, 7.77, 23.676], [8.79, 9.176, 19.318], [6.896, 2.56, 21.701], [6.937, 6.72, 18.023], [8.647, 1.15, 22.186], [8.494, 5.504, 18.605], [5.15, 6.398, 22.197], [6.899, 3.809, 23.289], [6.354, 4.23, 16.493], [8.679, 1.544, 20.109], [8.269, 0.438, 15.564], [5.374, 5.348, 18.184], [3.398, 9.065, 23.293], [6.899, 5.285, 21.906], [1.649, 10.212, 23.714], [0.045, 2.273, 19.518], [5.146, 10.212, 23.715], [1.645, 7.77, 23.668], [8.649, 4.958, 23.721], [6.813, 8.26, 19.389], [3.202, 2.381, 19.44], [6.898, 9.064, 23.295], [3.142, 1.313, 17.644], [1.648, 6.399, 22.198], [6.898, 0.032, 21.901], [3.395, 7.81, 21.712], [8.573, 6.741, 20.142], [9.937, 1.374, 12.338], [9.741, 8.692, 16.423], [3.741, 3.481, 15.958], [5.496, 1.694, 15.404], [9.691, 7.938, 12.156], [4.382, 5.91, 16.481], [7.356, 2.13, 15.871], [7.819, 6.016, 10.338], [9.346, 9.943, 13.743], [4.755, 10.19, 16.842], [5.011, 9.183, 19.588], [8.125, 6.773, 12.599], [1.09, 0.03, 14.939], [6.845, 9.312, 17.684], [1.304, 1.308, 16.779], [0.095, 3.538, 13.46], [7.521, 9.871, 11.44], [3.138, 2.793, 9.622]]}, "structure_after_r2SCAN": {"cell_angstrom": [10.5, 10.5, 29.0], "elements": "O Si Si Si O O O Si O O O Si Si O Si O Si Si Si O Si O O Si O O O Si Si O O O O O Si O O Si O O Si O O O O Si O O Si O O O O Si O Si O O O Si Si O O Si O O O O O O O O O O O O O O O Hf O O O Hf O O O Hf O O Hf O Hf O O O O Hf O O O Hf O O Hf O O Hf Hf Hf O O O Hf O Hf O O O O O Hf Hf Hf Hf O O O Hf Hf O O Hf O O O Hf Hf Hf O Hf O O O O O Sr O O O Sc O Sr Sr O Sc O O Sc Sr O Sc", "tags": "001111000001101110010001101001100011101001111100110101001111100011011110122121111112121212212111211222211221211221212212121221111222122211212221111111111111111111", "positions_angstrom": [[3.377, 3.662, 5.956], [4.443, 4.417, 6.94], [7.379, 6.837, 8.971], [2.13, 0.958, 14.077], [3.651, 0.477, 14.291], [2.878, 7.341, 14.779], [4.053, 10.207, 8.404], [3.452, 9.07, 7.402], [10.32, 10.194, 5.769], [0.429, 7.787, 7.053], [9.6, 4.135, 7.267], [0.728, 0.81, 11.573], [5.013, 0.049, 9.673], [0.727, 4.237, 5.312], [6.448, 3.696, 12.195], [2.51, 3.643, 11.214], [0.617, 8.093, 11.422], [1.226, 7.245, 8.401], [0.24, 4.218, 8.386], [0.706, 6.018, 14.269], [5.361, 7.169, 6.884], [0.87, 9.965, 8.224], [9.397, 2.346, 5.278], [7.786, 9.75, 9.816], [0.91, 1.34, 9.985], [4.699, 8.564, 6.497], [7.536, 3.51, 10.984], [9.644, 3.925, 5.68], [10.428, 0.563, 8.899], [0.853, 9.697, 11.506], [9.144, 0.069, 9.642], [4.219, 6.012, 6.817], [7.773, 5.666, 7.912], [6.551, 6.678, 5.892], [2.102, 6.489, 13.605], [5.02, 4.217, 11.583], [9.877, 3.963, 9.727], [0.819, 9.331, 6.724], [6.322, 2.309, 13.001], [2.749, 7.837, 8.239], [1.814, 3.294, 6.159], [8.114, 8.268, 9.2], [3.969, 2.747, 13.404], [1.75, 2.335, 14.922], [5.725, 10.439, 13.21], [3.114, 6.803, 16.314], [6.019, 4.172, 6.547], [0.948, 5.666, 8.497], [5.049, 1.384, 13.74], [4.487, 1.474, 10.169], [9.992, 1.498, 7.646], [8.558, 6.719, 14.553], [1.41, 1.772, 5.748], [3.61, 3.942, 12.347], [2.364, 9.515, 6.273], [7.235, 5.285, 6.402], [4.987, 9.433, 10.87], [3.015, 5.154, 13.295], [0.667, 7.711, 9.851], [8.706, 4.591, 10.699], [6.078, 9.335, 12.104], [4.112, 3.984, 8.464], [5.928, 7.349, 8.412], [10.37, 1.303, 6.064], [6.439, 7.881, 12.646], [9.403, 5.097, 12.03], [1.483, 3.366, 7.756], [6.547, -0.015, 9.082], [1.992, 1.255, 12.471], [6.895, 4.961, 13.155], [1.819, 7.345, 12.256], [8.346, 4.826, 5.286], [10.201, 0.816, 17.826], [3.394, 5.151, 21.777], [10.393, -0.1, 21.774], [7.314, 1.413, 17.67], [6.892, 7.679, 21.587], [9.839, 4.074, 19.1], [3.389, 7.985, 17.381], [3.354, 8.025, 19.495], [4.964, 6.447, 19.689], [1.647, 1.102, 19.952], [1.609, 8.986, 19.359], [10.394, 3.677, 23.163], [10.285, 6.571, 18.1], [8.642, 2.384, 23.534], [8.533, 3.336, 14.736], [1.643, 1.014, 22.056], [6.908, 4.126, 19.009], [5.142, 7.636, 23.542], [3.394, 3.676, 23.159], [1.74, 3.635, 19.967], [5.145, 1.013, 22.057], [3.89, 3.934, 18.354], [1.728, 6.438, 19.873], [1.173, 3.007, 17.62], [3.392, 2.425, 21.573], [10.186, 6.751, 15.918], [5.091, 1.502, 19.848], [1.647, 4.824, 23.593], [3.393, -0.102, 21.771], [8.643, 6.269, 22.074], [1.642, 2.383, 23.527], [9.065, 5.194, 16.525], [1.214, 4.878, 18.556], [8.644, 10.08, 23.59], [10.394, 5.153, 21.781], [6.912, 2.19, 19.431], [10.392, 8.933, 23.169], [8.632, 10.07, 17.267], [1.794, 5.917, 16.732], [5.143, 2.382, 23.529], [10.386, 2.429, 21.576], [7.586, 4.962, 15.101], [5.144, 4.823, 23.592], [10.459, 7.986, 19.558], [10.384, 7.68, 21.588], [8.641, 7.637, 23.549], [8.794, 9.059, 19.205], [6.892, 2.427, 21.574], [6.939, 6.599, 17.894], [8.643, 1.016, 22.059], [8.499, 5.384, 18.479], [5.146, 6.265, 22.07], [6.895, 3.676, 23.162], [6.349, 4.12, 16.385], [8.674, 1.426, 19.985], [8.262, 0.349, 15.466], [5.373, 5.236, 18.08], [3.393, 8.932, 23.166], [6.895, 5.152, 21.779], [1.644, 10.079, 23.588], [0.038, 2.17, 19.405], [5.142, 10.078, 23.588], [1.641, 7.637, 23.541], [8.645, 4.825, 23.594], [6.825, 8.135, 19.268], [3.213, 2.273, 19.335], [6.894, 8.931, 23.168], [3.157, 1.232, 17.524], [1.644, 6.266, 22.071], [6.894, -0.102, 21.774], [3.391, 7.676, 21.585], [8.575, 6.615, 20.015], [9.941, 1.357, 12.307], [9.758, 8.618, 16.325], [3.74, 3.392, 15.876], [5.485, 1.63, 15.317], [9.686, 7.891, 12.114], [4.394, 5.825, 16.372], [7.353, 2.048, 15.76], [7.807, 6.001, 10.327], [9.385, 9.883, 13.689], [4.781, 10.103, 16.73], [5.024, 9.07, 19.488], [8.108, 6.733, 12.566], [1.104, -0.038, 14.832], [6.852, 9.192, 17.568], [1.305, 1.223, 16.68], [0.09, 3.508, 13.42], [7.52, 9.789, 11.404], [3.154, 2.753, 9.592]]}, "run_times": ["melt and quench of 2 cells with the learned potential PET-MAD, 64 runs (162 atoms): 1,805 to 4,701 s each on 4 vCPUs (AMD EPYC, Intel Xeon).", "r²SCAN relaxation, 128 runs (162 atoms): 118 to 1,779 s each on 16 vCPUs (AMD EPYC, Intel Xeon).", "HSE06 single point, 4 runs (162 atoms): 430 to 992 s each on 16 vCPUs (AMD EPYC, Intel Xeon)."]}